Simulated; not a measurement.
{"formula": "NdBi2O4I", "space_group": "P4/mmm", "property": "point defect", "of": {"defect": "interstitial H"}, "method": {"name": "HSE06 supercell at one k-point, with the atoms held where r²SCAN left them after a search in PBEsol, and corrected for its size", "program": "VASP 6.6.1, with our DFT code for the band gap and the permittivities, and pydefect 0.10.1 for the correction", "known_error": "Hydrogen's levels were 0.09 eV from measured ones on average in eight semiconductors."}, "notes": ["Charges from +1 to −1 were calculated, in a supercell of 64 atoms whose images lie 11.3 Å apart. There, at one mean-value k-point, away from Γ, VASP relaxed ten defect structures with PBEsol, and then, with r²SCAN, the best at each charge that the defect held. A relaxation stops, often at its first step in the second functional, once it is predicted to gain under 4 meV more in the first or 8 meV in the second, and that gain is counted. One that runs out of steps may have up to 50 meV left. The size correction (after Kumagai and Oba) uses a static permittivity of 17 to 37 by axis.", "Only its likeliest places were calculated, so a lower one may have been missed. Only the nearest neighbours are listed, so longer bonds may be left out.", "A shallow level's depth isn't the hybrid's own, since the model takes its mass and permittivity from the study in r²SCAN.", "The remaining notes are on the crystal's structure and ground state.", "Nd is calculated as trivalent, with its 4f electrons held in the core, so their moment and levels are left out. Its PAW file is pslibrary's, regenerated with an added f projector that was set by agreement with VASP.", "The gap in r²SCAN is typically 20 to 30% too narrow, by our tests.", "With spin–orbit coupling a gap in r²SCAN is usually too narrow, so it needn't be nearer the real one than the gap without.", "The ground state's values with spin–orbit coupling are our DFT code's without it, plus the changes that VASP finds in r²SCAN, since our DFT code can't add it with our PAW files that hold 4f electrons in the core."], "caution": "Some of these results are doubtful; see the notes after them.", "structure": {"cell": {"a": 3.978, "c": 9.744}, "sites": [["Nd", "1a", 0, 0, 0], ["Bi", "2h", 0.5, 0.5, 0.2587], ["O", "4i", 0, 0.5, 0.1499], ["I", "1b", 0, 0, 0.5]], "relaxed_in": "r²SCAN", "starting_structure": "a measured one from the Crystallography Open Database"}, "values": {"host_band_gap_eV": 2.04, "stable_charges": [1, 0], "transition_levels": [{"charges": "+1/0", "above_valence_band_eV": 2.04, "below_conduction_band_eV": 0.0, "kind": "shallow donor"}]}, "ground_state": {"method": "r²SCAN", "program": "our DFT code", "energy_above_hull_meV_per_atom": 0, "magnetic_order_without_4f_moments": "none"}, "notes_on_the_results": {"notes": ["VASP then ran HSE06 on three of the defect's structures and on the perfect cell, with the atoms held. Those are the states that were stable in r²SCAN or might become so, and the hybrid hasn't tested any other charge. The valence-band top is the perfect cell's highest level, moved by r²SCAN's step from its k-point to the true top, and the gap of 2.0 eV is HSE06's by our DFT code. These values leave out spin–orbit coupling, which narrows the ground state's gap by 0.34 eV. The 4f electrons of Nd are held in the core, so any band edge, level or trapping that they would bring is left out.", "As the Fermi level rises through the gap, the defect's charge goes from +1 to 0. (+1/0) is shallow: no deeper state of its electron was found, and a hydrogen-like model with a calculated band mass of 0.24 free-electron masses binds it by under 0.01 eV. No negative state was found to be stable in the gap (though the crossing (+1/−1) lies only 0.16 eV inside the conduction band).", "Counting from the valence-band top, the study from r²SCAN's energies, in the same gap, has (+1/0) shallow, under 0.01 eV from the conduction-band bottom by a hydrogen-like model.", "At a charge of +1, it has 1 O at 0.99 Å.", "In HSE06 some of the charge is in a band at a charge of 0, so that state is left out.", "These further numbers aren't settled. A state at a charge of 0 isn't counted, since some of the charge is in a band. If it is counted, then by HSE06's own states, at +1, 0 and −1, (+1/0) lies 0.54 eV inside the conduction band. The energy of so spread an electron depends on the cell. At its one k-point, the perfect crystal's lowest empty level lies 0.69 eV above the conduction-band bottom, and the electron gains up to 0.11 eV by exchange with itself.", "The remaining notes are on the crystal's structure and ground state.", "The ground state's band edges weren't searched for again with spin–orbit coupling, so its gap with that may be too wide."]}, "run_times": {"this_property": ["Our DFT code, r²SCAN single point, 2 runs (8 atoms): 6 s (64 k-points) and 10 s (256 k-points) on 4 vCPUs (Intel Xeon).", "Our DFT code, HSE06 single point with band energies (8 atoms, 64 k-points, bands at 1 k-point): 30 s on 16 vCPUs (Intel Xeon).", "Our DFT code, r²SCAN single point with band energies (8 atoms, 150 k-points, bands at 4 k-points): 7 s on 4 vCPUs (Intel Xeon).", "Our DFT code, r²SCAN DFPT Γ-point phonons, permittivity and Born charges with their ground state (8 atoms, 100 k-points, 400-point k-mesh for the field's response in a reduced basis, 864-point k-mesh for the sum of the electric susceptibility): 2.0 min on 16 vCPUs (AMD EPYC).", "pydefect, finite-size charge corrections, 12 runs: 2 to 3 s each on 4 vCPUs, summing to 27 s.", "Its runs, timed or not, include those on the perfect crystal, and the semilocal search for the defect's structures."]}}